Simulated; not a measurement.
{"material": "WSeTe on Mo₀.₅W₀.₅Se₂", "family": "stacked monolayers of transition-metal dichalcogenides", "design": {"first": "Mo0.5W0.5Se2", "second": "WSeTe"}, "what": "The band offsets of one monolayer on another. The barrier for an electron is the second sheet's conduction edge less the first's, and for a hole the first's valence edge less the second's. Where a sheet's two faces are of different elements, the one named last faces the other sheet. A polar sheet's free structure may be given either way up. No sheet's stability was tested. Structures are Cartesian, in Å.", "method": "Each free sheet is relaxed in r²SCAN+rVV10 within its structure type, after a rough relaxation in PBEsol. Its band edges against the vacuum are HSE06's, with r²SCAN's shift by spin–orbit coupling. A slightly strained common cell, relaxed in r²SCAN+rVV10, adds the dipole that joining makes. It stands for a twisted or incommensurate stack, on which the spacing and binding depend. The sheets' mixing of states and screening of each other are left out, as are excitons, and an alloy is one ordered cell. All is in VASP, without spin polarisation.", "check_against_measurements": {"summary": "Five measured barriers for electrons, all between dichalcogenides of Mo, W or Pt, were missed by 0.07 eV on average, and the difference between two that share a sheet by 0.13 eV, against 0.29 for predicting no change. Three are differences of excitons' energies that neglect their binding, so are probably too small (Baranowski 2017, Catanzaro 2023, Zhao 2024), one is converted from a valence offset (Li 2021, with Goryca 2019's gaps), and the only one from tunnelling spectra was missed by 0.26 eV (Zhang 2025). No polar sheet, no sheet of Zr, Hf or Pd, and no gap or binding energy was checked.", "properties": {"barrier for electrons": {"bar": "missed, with only five measured junctions and four independent changes, where it asks for six of each (their error in a change was 0.13 eV, against 0.29 for predicting none)", "least_change_taken_as_resolved": "0.3 eV"}}, "failed": {"barrier for holes": "an error in a change of 1.12 eV, against a bar of 0.35 and 1.07 for predicting no change, mostly through three doubtful measurements among nine"}}, "first": {"name": "Mo0.5W0.5Se2", "formula": "MoWSe4", "structure_type": "trigonal prisms, with the metals ordered in a 2×2 cell", "edges_against_the_facing_vacuum_eV": {"r2SCAN": {"valence": -5.431, "conduction": -3.841}, "HSE06": {"valence": -5.625, "conduction": -3.689}, "HSE06_with_spin_orbit_shift": {"valence": -5.459, "conduction": -3.7}}, "edges_in_this_cell's_zone": ["K", "K"], "gap_eV": 1.759, "least_direct_gap_eV": 1.759, "vacuum_rise_from_far_to_facing_side_eV": -0.0, "before_relaxing": {"symbols": ["Se", "Mo", "Se", "Se", "Mo", "Se", "Se", "W", "Se", "Se", "W", "Se"], "cell": [[6.7072, 0.0, 0.0], [-3.3536, 5.808606, 0.0], [0.0, 0.0, 17.349461]], "positions": [[-0.0, 1.936202, 7.0], [0.0, 0.0, 8.674731], [-0.0, 1.936202, 10.349461], [-1.6768, 4.840505, 7.0], [-1.6768, 2.904303, 8.674731], [-1.6768, 4.840505, 10.349461], [3.3536, 1.936202, 7.0], [3.3536, 0.0, 8.674731], [3.3536, 1.936202, 10.349461], [1.6768, 4.840505, 7.0], [1.6768, 2.904303, 8.674731], [1.6768, 4.840505, 10.349461]]}, "relaxed": {"symbols": ["Se", "Mo", "Se", "Se", "Mo", "Se", "Se", "W", "Se", "Se", "W", "Se"], "cell": [[6.614551, 0.000337, 0.0], [-3.306984, 5.727864, 0.0], [0.0, 0.0, 17.327171]], "positions": [[0.001063, 1.909902, 7.0], [0.004813, 0.002779, 8.663585], [0.001063, 1.909902, 10.327171], [-1.652429, 4.773834, 7.0], [-1.648679, 2.866711, 8.663585], [-1.652429, 4.773834, 10.327171], [3.306635, 1.909087, 7.002465], [-0.004978, 5.72499, 8.663585], [3.306635, 1.909087, 10.324706], [1.653143, 4.773019, 7.002465], [1.648514, 2.861058, 8.663585], [1.653143, 4.773019, 10.324706]]}}, "second": {"name": "WSeTe", "formula": "WTeSe", "structure_type": "trigonal prisms, like MoS₂", "edges_against_the_facing_vacuum_eV": {"r2SCAN": {"valence": -4.731, "conduction": -3.255}, "HSE06": {"valence": -4.903, "conduction": -3.104}, "HSE06_with_spin_orbit_shift": {"valence": -4.648, "conduction": -3.154}}, "edges_in_this_cell's_zone": ["K", "K"], "gap_eV": 1.493, "least_direct_gap_eV": 1.493, "vacuum_rise_from_far_to_facing_side_eV": -0.772, "before_relaxing": {"symbols": ["Se", "W", "Te"], "cell": [[3.3667, 0.0, 0.0], [-1.68335, 2.915648, 0.0], [0.0, 0.0, 17.626594]], "positions": [[-0.0, 1.943765, 7.0], [0.0, 0.0, 8.681272], [-0.0, 1.943765, 10.626594]]}, "relaxed": {"symbols": ["Se", "W", "Te"], "cell": [[3.420132, 0.0, 0.0], [-1.710066, 2.961921, 0.0], [0.0, 0.0, 17.471381]], "positions": [[-0.0, 1.974614, 7.0], [-0.0, 0.0, 8.614194], [-0.0, 1.974614, 10.471381]]}}, "alignment": "type II, with electrons in Mo₀.₅W₀.₅Se₂ and holes in WSeTe, 1.04 eV apart", "barriers_from_first_into_second_eV": {"electron": 0.452, "hole": -0.718}, "stack": {"principal_strains": [[0.0078, 0.0078], [-0.0076, -0.0076]], "spacing_A": 3.755, "rigid_binding_meV_per_A2": 17.75, "rise_of_second_sheet_by_the_dipole_eV": -0.094, "before_relaxing": {"symbols": ["Se", "Mo", "Se", "Se", "Mo", "Se", "Se", "W", "Se", "Se", "W", "Se", "Se", "Mo", "Se", "Se", "Mo", "Se", "Se", "W", "Se", "Se", "W", "Se", "Se", "Mo", "Se", "Se", "Mo", "Se", "Se", "W", "Se", "Se", "W", "Se", "Se", "Mo", "Se", "Se", "Mo", "Se", "Se", "W", "Se", "Se", "W", "Se", "Se", "Mo", "Se", "Se", "Mo", "Se", "Se", "W", "Se", "Se", "W", "Se", "Se", "Mo", "Se", "Se", "Mo", "Se", "Se", "W", "Se", "Se", "W", "Se", "Se", "Mo", "Se", "Se", "Mo", "Se", "Se", "W", "Se", "Se", "W", "Se", "Se", "W", "Te", "Se", "W", "Te", "Se", "W", "Te", "Se", "W", "Te", "Se", "W", "Te", "Se", "W", "Te", "Se", "W", "Te", "Se", "W", "Te", "Se", "W", "Te", "Se", "W", "Te", "Se", "W", "Te", "Se", "W", "Te", "Se", "W", "Te", "Se", "W", "Te", "Se", "W", "Te", "Se", "W", "Te", "Se", "W", "Te", "Se", "W", "Te", "Se", "W", "Te", "Se", "W", "Te", "Se", "W", "Te", "Se", "W", "Te", "Se", "W", "Te", "Se", "W", "Te", "Se", "W", "Te", "Se", "W", "Te", "Se", "W", "Te"], "cell": [[17.635856, 0.0, 0.0], [-8.817382, 15.273794, 0.0], [0.0, 0.0, 24.227552]], "positions": [[-1.259655, 11.636114, 7.0], [-2.520773, 13.086531, 8.663585], [-1.259655, 11.636114, 10.327171], [1.889566, 10.545129, 7.0], [0.628448, 11.995546, 8.663585], [1.889566, 10.545129, 10.327171], [-3.778493, 9.456017, 7.002465], [1.262023, 8.733677, 8.663585], [-3.778493, 9.456017, 10.324706], [-0.629272, 8.365032, 7.002465], [-1.887198, 9.824662, 8.663585], [-0.629272, 8.365032, 10.324706], [5.038787, 9.454144, 7.0], [3.777669, 10.904561, 8.663585], [5.038787, 9.454144, 10.327171], [8.188008, 8.363158, 7.0], [6.92689, 9.813575, 8.663585], [8.188008, 8.363158, 10.327171], [2.519949, 7.274046, 7.002465], [7.560466, 6.551706, 8.663585], [2.519949, 7.274046, 10.324706], [5.66917, 6.183061, 7.002465], [4.411244, 7.642691, 8.663585], [5.66917, 6.183061, 10.324706], [11.337229, 7.272173, 7.0], [10.076111, 8.72259, 8.663585], [11.337229, 7.272173, 10.327171], [-3.149407, 6.181188, 7.0], [13.225332, 7.631605, 8.663585], [-3.149407, 6.181188, 10.327171], [8.818391, 5.092076, 7.002465], [13.858908, 4.369735, 8.663585], [8.818391, 5.092076, 10.324706], [11.967613, 4.00109, 7.002465], [10.709687, 5.460721, 8.663585], [11.967613, 4.00109, 10.324706], [-0.000186, 5.090203, 7.0], [-1.261303, 6.54062, 8.663585], [-0.000186, 5.090203, 10.327171], [3.149035, 3.999217, 7.0], [1.887918, 5.449634, 8.663585], [3.149035, 3.999217, 10.327171], [15.116834, 2.910105, 7.002465], [2.521493, 2.187765, 8.663585], [15.116834, 2.910105, 10.324706], [0.630198, 1.81912, 7.002465], [-0.627728, 3.27875, 8.663585], [0.630198, 1.81912, 10.324706], [6.298256, 2.908232, 7.0], [5.037139, 4.358649, 8.663585], [6.298256, 2.908232, 10.327171], [9.447478, 1.817247, 7.0], [8.18636, 3.267664, 8.663585], [9.447478, 1.817247, 10.327171], [3.779419, 0.728134, 7.002465], [8.819935, 0.005794, 8.663585], [3.779419, 0.728134, 10.324706], [-1.888742, 14.910943, 7.002465], [5.670714, 1.096779, 8.663585], [-1.888742, 14.910943, 10.324706], [12.596699, 0.726261, 7.0], [11.335581, 2.176678, 8.663585], [12.596699, 0.726261, 10.327171], [6.928538, 14.90907, 7.0], [14.484802, 1.085693, 8.663585], [6.928538, 14.90907, 10.327171], [1.26048, 13.819958, 7.002465], [6.300996, 13.097618, 8.663585], [1.26048, 13.819958, 10.324706], [4.409701, 12.728973, 7.002465], [3.151775, 14.188603, 8.663585], [4.409701, 12.728973, 10.324706], [-7.558098, 13.818085, 7.0], [8.816641, 15.268502, 8.663585], [-7.558098, 13.818085, 10.327171], [-4.408877, 12.7271, 7.0], [-5.669994, 14.177517, 8.663585], [-4.408877, 12.7271, 10.327171], [7.558922, 11.637987, 7.002465], [-5.036419, 10.915647, 8.663585], [7.558922, 11.637987, 10.324706], [10.708143, 10.547002, 7.002465], [9.450217, 12.006632, 8.663585], [10.708143, 10.547002, 10.324706], [14.026777, 0.17, 17.227552], [15.006608, 1.867088, 15.613358], [14.026777, 0.17, 13.756171], [11.08765, 5.261265, 17.227552], [12.06748, 6.958353, 15.613358], [11.08765, 5.261265, 13.756171], [11.087529, 1.867088, 17.227552], [12.067359, 3.564176, 15.613358], [11.087529, 1.867088, 13.756171], [2.270025, 13.746706, 17.227552], [12.067238, 0.17, 15.613358], [2.270025, 13.746706, 13.756171], [8.148523, 10.352529, 17.227552], [9.128353, 12.049618, 15.613358], [8.148523, 10.352529, 13.756171], [8.148401, 6.958353, 17.227552], [9.128232, 8.655441, 15.613358], [8.148401, 6.958353, 13.756171], [8.14828, 3.564176, 17.227552], [9.12811, 5.261265, 15.613358], [8.14828, 3.564176, 13.756171], [8.148158, 0.17, 17.227552], [9.127989, 1.867088, 15.613358], [8.148158, 0.17, 13.756171], [5.209274, 12.049618, 17.227552], [6.189105, 13.746706, 15.613358], [5.209274, 12.049618, 13.756171], [5.209153, 8.655441, 17.227552], [6.188983, 10.352529, 15.613358], [5.209153, 8.655441, 13.756171], [5.209031, 5.261265, 17.227552], [6.188862, 6.958353, 15.613358], [5.209031, 5.261265, 13.756171], [5.20891, 1.867088, 17.227552], [6.18874, 3.564176, 15.613358], [5.20891, 1.867088, 13.756171], [-3.608594, 13.746706, 17.227552], [6.188619, 0.17, 15.613358], [-3.608594, 13.746706, 13.756171], [2.269904, 10.352529, 17.227552], [3.249734, 12.049618, 15.613358], [2.269904, 10.352529, 13.756171], [2.269782, 6.958353, 17.227552], [3.249613, 8.655441, 15.613358], [2.269782, 6.958353, 13.756171], [2.269661, 3.564176, 17.227552], [3.249492, 5.261265, 15.613358], [2.269661, 3.564176, 13.756171], [2.26954, 0.17, 17.227552], [3.24937, 1.867088, 15.613358], [2.26954, 0.17, 13.756171], [-0.669345, 12.049618, 17.227552], [0.310486, 13.746706, 15.613358], [-0.669345, 12.049618, 13.756171], [-0.669466, 8.655441, 17.227552], [0.310364, 10.352529, 15.613358], [-0.669466, 8.655441, 13.756171], [-0.669588, 5.261265, 17.227552], [0.310243, 6.958353, 15.613358], [-0.669588, 5.261265, 13.756171], [-0.669709, 1.867088, 17.227552], [0.310121, 3.564176, 15.613358], [-0.669709, 1.867088, 13.756171], [8.148644, 13.746706, 17.227552], [0.31, 0.17, 15.613358], [8.148644, 13.746706, 13.756171], [-3.608715, 10.352529, 17.227552], [-2.628884, 12.049618, 15.613358], [-3.608715, 10.352529, 13.756171], [-3.608836, 6.958353, 17.227552], [-2.629006, 8.655441, 15.613358], [-3.608836, 6.958353, 13.756171], [14.026899, 3.564176, 17.227552], [-2.629127, 5.261265, 15.613358], [14.026899, 3.564176, 13.756171], [-6.547964, 12.049618, 17.227552], [-5.568133, 13.746706, 15.613358], [-6.547964, 12.049618, 13.756171], [11.087771, 8.655441, 17.227552], [-5.568255, 10.352529, 15.613358], [11.087771, 8.655441, 13.756171]]}, "relaxed": {"symbols": ["Se", "Mo", "Se", "Se", "Mo", "Se", "Se", "W", "Se", "Se", "W", "Se", "Se", "Mo", "Se", "Se", "Mo", "Se", "Se", "W", "Se", "Se", "W", "Se", "Se", "Mo", "Se", "Se", "Mo", "Se", "Se", "W", "Se", "Se", "W", "Se", "Se", "Mo", "Se", "Se", "Mo", "Se", "Se", "W", "Se", "Se", "W", "Se", "Se", "Mo", "Se", "Se", "Mo", "Se", "Se", "W", "Se", "Se", "W", "Se", "Se", "Mo", "Se", "Se", "Mo", "Se", "Se", "W", "Se", "Se", "W", "Se", "Se", "Mo", "Se", "Se", "Mo", "Se", "Se", "W", "Se", "Se", "W", "Se", "Se", "W", "Te", "Se", "W", "Te", "Se", "W", "Te", "Se", "W", "Te", "Se", "W", "Te", "Se", "W", "Te", "Se", "W", "Te", "Se", "W", "Te", "Se", "W", "Te", "Se", "W", "Te", "Se", "W", "Te", "Se", "W", "Te", "Se", "W", "Te", "Se", "W", "Te", "Se", "W", "Te", "Se", "W", "Te", "Se", "W", "Te", "Se", "W", "Te", "Se", "W", "Te", "Se", "W", "Te", "Se", "W", "Te", "Se", "W", "Te", "Se", "W", "Te", "Se", "W", "Te", "Se", "W", "Te", "Se", "W", "Te", "Se", "W", "Te"], "cell": [[17.635856, 0.0, 0.0], [-8.817382, 15.273794, 0.0], [0.0, 0.0, 24.558249]], "positions": [[-1.259942, 11.635504, 7.000208], [-2.522397, 13.086017, 8.65558], [-1.262364, 11.634835, 10.308799], [1.889063, 10.544837, 7.0], [0.62678, 11.995221, 8.654373], [1.887395, 10.545593, 10.306678], [-3.778408, 9.456385, 7.003121], [1.262247, 8.734718, 8.65342], [-3.778151, 9.453254, 10.307125], [-0.629013, 8.365794, 7.002706], [-1.887544, 9.82473, 8.654379], [-0.629378, 8.36364, 10.302921], [5.038385, 9.453367, 7.000571], [3.776976, 10.905055, 8.654572], [5.038607, 9.456808, 10.309481], [8.187904, 8.362834, 7.000753], [6.927151, 9.813997, 8.656118], [8.188321, 8.36343, 10.313497], [2.520499, 7.274678, 7.002921], [7.5619, 6.552739, 8.656378], [2.521219, 7.27679, 10.303816], [5.669173, 6.184084, 7.003478], [4.412114, 7.644333, 8.655796], [5.671325, 6.185894, 10.308869], [11.337279, 7.271689, 7.000807], [10.076371, 8.7219, 8.656795], [11.337633, 7.269421, 10.314185], [-3.149704, 6.180729, 7.000572], [13.225381, 7.629744, 8.655817], [-3.148182, 6.177188, 10.310672], [8.818713, 5.093031, 7.004429], [13.858952, 4.369004, 8.656173], [8.819568, 5.093159, 10.312995], [11.967769, 4.001521, 7.003685], [10.710169, 5.46099, 8.656912], [11.968044, 4.00043, 10.311953], [-0.000542, 5.088963, 7.000371], [-1.260905, 6.53875, 8.653986], [0.002349, 5.08916, 10.308971], [3.148912, 3.998609, 7.000438], [1.888596, 5.449273, 8.654188], [3.151781, 4.001192, 10.310766], [15.116865, 2.910622, 7.003603], [2.522355, 2.188811, 8.656324], [15.11844, 2.90906, 10.309616], [0.630392, 1.819448, 7.003391], [-0.626689, 3.278642, 8.655533], [0.632626, 1.820088, 10.309396], [6.297782, 2.907909, 7.000857], [5.037817, 4.359044, 8.655959], [6.299446, 2.909432, 10.314605], [9.446952, 1.816344, 7.001234], [8.186229, 3.267785, 8.657063], [9.446279, 1.817479, 10.315781], [3.77964, 0.728963, 7.003625], [8.818765, 0.0067, 8.657614], [3.780053, 0.729366, 10.310512], [-1.888387, 14.911583, 7.003796], [5.670727, 1.098218, 8.656786], [-1.890772, 14.911997, 10.310464], [12.596516, 0.725778, 7.000838], [11.33489, 2.175809, 8.657084], [12.594151, 0.725607, 10.314352], [6.9286, 14.908551, 7.000768], [14.484281, 1.084547, 8.656817], [6.927281, 14.909231, 10.313738], [1.260266, 13.820902, 7.003483], [6.300587, 13.098962, 8.65647], [1.257089, 13.820578, 10.308558], [4.409971, 12.729946, 7.003949], [3.151016, 14.189156, 8.655903], [4.407137, 12.731152, 10.308784], [-7.558452, 13.817731, 7.00092], [8.816502, 15.267787, 8.657183], [-7.558307, 13.81717, 10.313845], [-4.409464, 12.725951, 7.000728], [-5.670471, 14.176904, 8.656777], [-4.410035, 12.725271, 10.312858], [7.559109, 11.638599, 7.003452], [-5.036272, 10.915708, 8.65604], [7.558235, 11.640187, 10.309975], [10.708119, 10.547715, 7.003695], [9.449924, 12.007357, 8.657085], [10.708644, 10.545927, 10.310304], [14.026538, 0.169998, 17.557606], [15.006574, 1.867551, 15.933424], [14.027261, 0.170357, 14.063281], [11.087157, 5.2613, 17.557478], [12.066795, 6.958934, 15.933665], [11.086417, 5.262042, 14.061978], [11.087576, 1.86686, 17.557283], [12.067024, 3.564738, 15.933602], [11.088435, 1.867949, 14.061562], [2.270479, 13.746757, 17.557422], [12.068014, 0.170577, 15.933542], [2.273165, 13.74699, 14.0654], [8.148235, 10.352584, 17.557753], [9.128721, 12.049487, 15.933069], [8.148954, 10.350628, 14.064127], [8.148335, 6.958081, 17.557377], [9.127765, 8.654853, 15.933668], [8.147869, 6.956128, 14.0626], [8.14851, 3.564059, 17.557057], [9.12765, 5.260903, 15.933114], [8.148524, 3.563046, 14.061673], [8.147802, 0.16999, 17.557583], [9.128933, 1.86714, 15.933053], [8.150913, 0.170699, 14.063157], [5.209473, 12.049402, 17.557682], [6.18971, 13.746666, 15.933816], [5.211268, 12.047876, 14.065661], [5.209494, 8.655343, 17.557575], [6.189367, 10.35179, 15.934192], [5.209469, 8.651783, 14.067057], [5.208614, 5.261009, 17.557808], [6.18913, 6.956698, 15.934339], [5.208045, 5.258114, 14.065296], [5.208817, 1.86666, 17.557388], [6.188768, 3.562932, 15.933777], [5.209288, 1.866306, 14.062792], [-3.608383, 13.746654, 17.557359], [6.189293, 0.169955, 15.933485], [-3.606581, 13.748155, 14.064502], [2.269653, 10.352531, 17.558249], [3.251339, 12.049607, 15.934963], [2.272141, 10.351397, 14.069887], [2.269737, 6.957934, 17.558079], [3.250004, 8.654453, 15.936103], [2.268493, 6.956546, 14.069841], [2.269855, 3.563865, 17.557513], [3.249041, 5.259985, 15.934961], [2.267231, 3.562955, 14.066108], [2.269159, 0.16987, 17.557726], [3.24952, 1.866278, 15.933596], [2.269178, 0.169999, 14.063701], [-0.669341, 12.049475, 17.55787], [0.311895, 13.747273, 15.934731], [-0.666043, 12.051479, 14.067632], [-0.669275, 8.65544, 17.557941], [0.310948, 10.353019, 15.935945], [-0.669668, 8.657262, 14.070554], [-0.670039, 5.26118, 17.558143], [0.309925, 6.958227, 15.936211], [-0.672744, 5.262415, 14.068113], [-0.669745, 1.866712, 17.557544], [0.309325, 3.563823, 15.934798], [-0.671784, 1.867737, 14.064331], [8.149003, 13.746646, 17.557241], [0.309718, 0.169994, 15.933158], [8.148756, 13.746155, 14.063391], [-3.609287, 10.352676, 17.557931], [-2.627958, 12.050329, 15.934539], [-3.607814, 10.355295, 14.066655], [-3.609055, 6.958216, 17.557716], [-2.629581, 8.656349, 15.935584], [-3.610797, 6.961157, 14.065998], [14.027098, 3.564151, 17.55725], [-2.630423, 5.262083, 15.934529], [14.024754, 3.56613, 14.063819], [-6.548094, 12.049447, 17.557439], [-5.567908, 13.746711, 15.933592], [-6.547299, 12.050473, 14.063352], [11.087905, 8.655512, 17.557287], [-5.568769, 10.353181, 15.933682], [11.087036, 8.65619, 14.063722]]}}, "run_times": ["r²SCAN+rVV10 relaxation of a free sheet in VASP, on 5×5 k-points (12 atoms): 2,702 s on 16 vCPUs (Intel Xeon).", "r²SCAN and HSE06 bands of a free sheet in VASP, on 6×6 k-points (12 atoms): 463 s on 60 vCPUs (Intel Xeon).", "r²SCAN bands of a free sheet with spin–orbit coupling in VASP, on 6×6 k-points (12 atoms): 241 s on 60 vCPUs (Intel Xeon).", "r²SCAN+rVV10 relaxation of a free sheet in VASP, on 9×9 k-points (3 atoms): 325 s on 16 vCPUs (Intel Xeon).", "r²SCAN and HSE06 bands of a free sheet in VASP, on 18×18 k-points (3 atoms): 241 s on 16 vCPUs (Intel Xeon).", "r²SCAN bands of a free sheet with spin–orbit coupling in VASP, on 36×36 k-points (3 atoms): 333 s on 16 vCPUs (AMD EPYC).", "r²SCAN+rVV10 search for the stack's spacing in VASP, on 2×2 k-points (165 atoms): 13,792 s on 60 vCPUs (Intel Xeon).", "r²SCAN+rVV10 relaxation of the stack in VASP, on 2×2 k-points (165 atoms): 5,311 s on 60 vCPUs (Intel Xeon).", "r²SCAN+rVV10 energy and dipole of the stack in VASP, on 2×2 k-points (165 atoms): 3,369 s on 60 vCPUs (Intel Xeon).", "r²SCAN+rVV10 energy and dipole of the stack's lower sheet in VASP, on 2×2 k-points (84 atoms): 3,203 s on 60 vCPUs (Intel Xeon).", "r²SCAN+rVV10 energy and dipole of the stack's upper sheet in VASP, on 2×2 k-points (81 atoms): 1,499 s on 60 vCPUs (Intel Xeon)."]}